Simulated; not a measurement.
{"series": "Ions by the loss of PH3 from AlClₙ(PH3), in the gas", "what_changes": "the number of Cl ligands, n", "about": "These values are gathered from the members' own records, and the series may have further members that aren't given here. A pair of members is compared in the methods that have both. The methods disagree on it if two put it in opposite orders, each by more than any stated margin, and it's otherwise too close to tell if one is within that margin. Signs are counted likewise. A percentage is null where the mean size is within the margin. Agreement between methods doesn't show that they're right.", "quantities": [{"quantity": "the threshold at 0 K of dissociative ionisation, in eV", "methods_and_checks": ["A threshold is the least energy that an electron has to bring for the parts at rest, with no barrier or resonance calculated, and a negative one means that the step gives out energy. Single points in PySCF, in a triple-zeta basis with diffuse functions (quadruple zeta for CCSD(T)), on ωB97X-D3(BJ) structures, with a shared spin–orbit shift and, unless the value is vertical, zero-point energy. A member may never have been made. Each ion has the lowest form that any start reached. Other isomers weren't searched for, and may lie lower. The check that follows covers only the members that are marked as within it. On 16 measured thresholds of dissociative ionisation (of halomethanes, three hydrides and three carbonyls), ωB97M-V is off by a mean of 0.25 eV (2.1%), which passes the limit of 3% that was set beforehand, as do its trends."], "members": [{"member": "e⁻ + Al(PH3) → Al⁺ + PH3 + 2 e⁻", "ωB97M-V": 5.89, "PBE0-D3(BJ)": 6.53, "r²SCAN-D4": 6.62, "B2GP-PLYP-D3(BJ)": 6.19, "CCSD(T)": 6.23}, {"member": "e⁻ + AlCl(PH3) → AlCl⁺ + PH3 + 2 e⁻", "ωB97M-V": 9.37, "PBE0-D3(BJ)": 9.3, "r²SCAN-D4": 9.1, "B2GP-PLYP-D3(BJ)": 9.26, "CCSD(T)": 9.32}, {"member": "e⁻ + AlCl2(PH3) → AlCl2⁺ + PH3 + 2 e⁻", "ωB97M-V": 8.19, "PBE0-D3(BJ)": 8.56, "r²SCAN-D4": 8.55, "B2GP-PLYP-D3(BJ)": 8.37, "CCSD(T)": 8.34}, {"member": "e⁻ + AlCl3(PH3) → AlCl3⁺ + PH3 + 2 e⁻", "ωB97M-V": 12.12, "PBE0-D3(BJ)": 12.06, "r²SCAN-D4": 11.94, "B2GP-PLYP-D3(BJ)": 12.23, "CCSD(T)": 12.3}], "agreement": {"margin": 0.05, "all methods": {"on_each_member's_sign": {"agree": 4, "disagree": 0}, "on_each_pair's_order": {"agree": 6, "disagree": 0}}, "PBE0-D3(BJ) against ωB97M-V": {"on_each_member's_sign": {"agree": 4, "disagree": 0}, "on_each_pair's_order": {"agree": 6, "disagree": 0}, "mean_difference": 0.22, "mean_absolute_difference_as_percent_of_the_mean_size": 3.2, "mean_absolute_difference_in_changes_between_members_as_percent_of_their_mean_size": 12.9}, "r²SCAN-D4 against ωB97M-V": {"on_each_member's_sign": {"agree": 4, "disagree": 0}, "on_each_pair's_order": {"agree": 6, "disagree": 0}, "mean_difference": 0.16, "mean_absolute_difference_as_percent_of_the_mean_size": 4.3, "mean_absolute_difference_in_changes_between_members_as_percent_of_their_mean_size": 17.8}, "B2GP-PLYP-D3(BJ) against ωB97M-V": {"on_each_member's_sign": {"agree": 4, "disagree": 0}, "on_each_pair's_order": {"agree": 6, "disagree": 0}, "mean_difference": 0.12, "mean_absolute_difference_as_percent_of_the_mean_size": 2.0, "mean_absolute_difference_in_changes_between_members_as_percent_of_their_mean_size": 6.5}, "CCSD(T) against ωB97M-V": {"on_each_member's_sign": {"agree": 4, "disagree": 0}, "on_each_pair's_order": {"agree": 6, "disagree": 0}, "mean_difference": 0.155, "mean_absolute_difference_as_percent_of_the_mean_size": 2.0, "mean_absolute_difference_in_changes_between_members_as_percent_of_their_mean_size": 6.0}}}, {"quantity": "the threshold at 0 K of dissociative attachment, with the electron on what remains, in eV", "methods_and_checks": ["A threshold is the least energy that an electron has to bring for the parts at rest, with no barrier or resonance calculated, and a negative one means that the step gives out energy. Single points in PySCF, in a triple-zeta basis with diffuse functions (quadruple zeta for CCSD(T)), on ωB97X-D3(BJ) structures, with a shared spin–orbit shift and, unless the value is vertical, zero-point energy. A member may never have been made. Each ion has the lowest form that any start reached. Other isomers weren't searched for, and may lie lower. Thresholds of attachment aren't checked against measurements."], "members": [{"member": "e⁻ + Al(PH3) → Al⁻ + PH3", "ωB97M-V": -0.08, "PBE0-D3(BJ)": -0.06, "r²SCAN-D4": -0.13, "B2GP-PLYP-D3(BJ)": 0.01, "CCSD(T)": -0.17}, {"member": "e⁻ + AlCl(PH3) → AlCl⁻ + PH3", "ωB97M-V": 0.08, "PBE0-D3(BJ)": -0.1, "r²SCAN-D4": -0.19, "B2GP-PLYP-D3(BJ)": 0.03, "CCSD(T)": -0.07}, {"member": "e⁻ + AlCl2(PH3) → AlCl2⁻ + PH3", "ωB97M-V": -1.97, "PBE0-D3(BJ)": -1.61, "r²SCAN-D4": -1.5, "B2GP-PLYP-D3(BJ)": -1.69, "CCSD(T)": -1.83}, {"member": "e⁻ + AlCl3(PH3) → AlCl3⁻ + PH3", "ωB97M-V": -0.51, "PBE0-D3(BJ)": -0.58, "r²SCAN-D4": -0.66, "B2GP-PLYP-D3(BJ)": -0.47, "CCSD(T)": -0.56}], "agreement": {"margin": 0.05, "all methods": {"on_each_member's_sign": {"agree": 2, "disagree": 1, "too_close_to_tell": 1}, "on_each_pair's_order": {"agree": 5, "disagree": 1}}, "PBE0-D3(BJ) against ωB97M-V": {"on_each_member's_sign": {"agree": 3, "disagree": 1}, "on_each_pair's_order": {"agree": 5, "disagree": 0, "too_close_to_tell": 1}, "mean_difference": 0.0325, "mean_absolute_difference_as_percent_of_the_mean_size": 23.9, "mean_absolute_difference_in_changes_between_members_as_percent_of_their_mean_size": 26.0}, "r²SCAN-D4 against ωB97M-V": {"on_each_member's_sign": {"agree": 3, "disagree": 1}, "on_each_pair's_order": {"agree": 5, "disagree": 1}, "mean_difference": 0.0, "mean_absolute_difference_as_percent_of_the_mean_size": 35.6, "mean_absolute_difference_in_changes_between_members_as_percent_of_their_mean_size": 35.3}, "B2GP-PLYP-D3(BJ) against ωB97M-V": {"on_each_member's_sign": {"agree": 2, "disagree": 0, "too_close_to_tell": 2}, "on_each_pair's_order": {"agree": 5, "disagree": 0, "too_close_to_tell": 1}, "mean_difference": 0.09, "mean_absolute_difference_as_percent_of_the_mean_size": 17.4, "mean_absolute_difference_in_changes_between_members_as_percent_of_their_mean_size": 15.8}, "CCSD(T) against ωB97M-V": {"on_each_member's_sign": {"agree": 3, "disagree": 1}, "on_each_pair's_order": {"agree": 6, "disagree": 0}, "mean_difference": -0.0375, "mean_absolute_difference_as_percent_of_the_mean_size": 16.3, "mean_absolute_difference_in_changes_between_members_as_percent_of_their_mean_size": 13.8}}}]}